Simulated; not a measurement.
{"material": "amorphous Hf₀.₉Tb₀.₁O₁.₉₅ on monolayer WSe₂", "family": "amorphous insulators on monolayer channels", "design": {"channel": "WSe2", "host": "Hf", "guest": "Tb", "share": 0.1, "nitrogen": 0}, "what": "one periodic stack of amorphous Hf₀.₉Tb₀.₁O₁.₉₅ and monolayer WSe₂, with two interfaces", "formula": "Hf36Tb4W12H8O82Se24", "method": "A stack is periodic, with one perfect trigonal prismatic sheet of 12 formula units between the two faces of a film of the insulator. The film was melted and quenched alone by the learned potential PET-MAD, with every mass set to 25 u, and four hydrogens on each face, which extra anions balance (two H₂O in an oxide). Restraints kept it within 21 Å, the anions apart, and each hydrogen on an anion near its face. That potential, with D3's dispersion, laid the sheet on the film and set the stack's height. Then r²SCAN+rVV10 relaxed its atoms for up to about eight steps at Γ, and r²SCAN at one other k-point lined up the sheet and the film's middle by the potentials at their atoms. The insulator's edges are medians over 6 cells of the glass alone, which PET-MAD quenched and r²SCAN relaxed. They are from PBE0 with 1/ε∞ of exact exchange, in one snapshot of PET-MAD's zero-point and 300 K vibrations. The sheet is cut from the 2H crystal, as r²SCAN+rVV10 relaxes that. Its edges are the free sheet's in HSE06, each moved as spin–orbit coupling moves r²SCAN's. The code is our DFT code, but for the crystal, the spin–orbit shifts and the glass's ε∞, which are VASP's.", "check_against_measurements": {"summary": "This method failed its check, against 20 barriers for holes by photoemission on MoS₂ and WS₂ of one or more layers. A change of insulator was 1.31 eV off (root mean square), where 0.5 was allowed and predicting no change gives 1.28. The values were 1.0 eV off, and the worst, one each of TiO₂ and ZnO, 2.5 eV. Three changes of channel on silica were 0.95 eV off, against 0.57. Six conduction edges by internal photoemission were from 0.4 eV too low to 1.4 eV too high. These figures are from before hydrogen was tethered to the anions in the melt. The channel's gap, which the barrier for electrons subtracts, is unchecked, as are the density, the permittivity and the bonds.", "properties": {}}, "known_limit": "Where our DFT code holds a lanthanide's 4f shell in the core, it uses pslibrary's PAW files with an added f projector. That projector was set by agreement with VASP, so a repeat in VASP isn't wholly independent.", "caveats": ["The barriers rest on the dipoles of the film's faces, which the potential and the assumed amount of hydrogen set, and the standard errors leave that out. The potential feels no long-range field, and nothing keeps a film unpolarised. So a stack's barriers are for the film's middle, between faces whose own can differ by 2 eV. An insulator that is grown on a sheet may meet it quite differently, and its screening of the sheet's gap isn't included.", "A stack has a gap if r²SCAN gives it over 0.3 eV at its one k-point. The others are averaged in, and the mean is unsound if they are the majority.", "The learned potential treated Tb as Y. DFT has Tb with its 4f shell in the core, so the edges leave out any 4f levels.", "By our own rule, a cell is partly crystallised if its cations' strongest Bragg peak is over half a perfect crystal's. Glassy ones have 0.15 to 0.4 of it, and some lie between.", "The hybrid's gaps of these glasses can miss those of real films by about 2 eV either way. Silica's is 9.9 eV against a measured 8.9 (Afanas'ev and Stesmans, 2000).", "The quick quench leaves defects in some films, such as molecules of water, or silicon with under four anions."], "this_stack": {"electron_barrier_ev": 1.805, "hole_barrier_ev": 2.423, "r2scan_gap_at_one_k_point_ev": 2.29}, "mean_of_all_stacks": {"electron_barrier_ev": 1.515, "hole_barrier_ev": 2.712, "percent_with_a_gap": 100.0}, "partly_crystallised": false, "strongest_bragg_peak_of_the_cations": 0.286, "closest_pair_across_without_hydrogen": {"atoms": "Se–O", "angstrom": 3.05}, "hydrogens_on_no_anion": 0, "oxygens_with_two_or_more_hydrogens": 0, "quench_ps": 14.1, "structure_from_learned_potential": {"lattice_angstrom": [[11.424, 0.0, 0.0], [-5.712, 9.894, 0.0], [0.0, 0.0, 23.841]], "sites_fractional": [["W", 0.1728, 0.6844, 0.0711], ["Se", 0.8407, 0.3535, 0.0002], ["Se", 0.8387, 0.3531, 0.1391], ["W", 0.3399, 0.0203, 0.0697], ["Se", 0.0065, 0.6865, 0.0016], ["Se", 0.0055, 0.6855, 0.1403], ["W", 0.1729, 0.1864, 0.0699], ["Se", 0.8398, 0.8521, 0.001], ["Se", 0.8386, 0.8533, 0.1398], ["W", 0.3397, 0.5189, 0.0707], ["Se", 0.0065, 0.1864, 0.0002], ["Se", 0.0067, 0.1863, 0.1401], ["W", 0.5081, 0.852, 0.0709], ["Se", 0.1735, 0.5193, 0.0009], ["Se", 0.1729, 0.5182, 0.1407], ["W", 0.5062, 0.3525, 0.0697], ["Se", 0.1724, 0.0187, 0.0003], ["Se", 0.1748, 0.0214, 0.1392], ["W", 0.6723, 0.6848, 0.0707], ["Se", 0.3395, 0.3529, 0.0003], ["Se", 0.3399, 0.3518, 0.14], ["W", 0.8405, 0.0202, 0.0701], ["Se", 0.5064, 0.6853, 0.0009], ["Se", 0.5063, 0.6852, 0.1408], ["W", 0.6731, 0.1863, 0.0695], ["Se", 0.3408, 0.8518, 0.0021], ["Se", 0.3406, 0.8536, 0.1397], ["W", 0.8385, 0.5189, 0.0702], ["Se", 0.5062, 0.1857, 0.9995], ["Se", 0.5058, 0.1854, 0.1387], ["W", 0.0066, 0.8537, 0.0707], ["Se", 0.6731, 0.5196, 0.0003], ["Se", 0.6717, 0.5176, 0.1403], ["W", 0.0067, 0.3528, 0.0704], ["Se", 0.6732, 0.0184, 0.0004], ["Se", 0.6742, 0.0208, 0.1396], ["Hf", 0.1161, 0.5032, 0.3484], ["Hf", 0.2366, 0.8068, 0.8195], ["O", 0.3569, 0.1867, 0.3913], ["Hf", 0.4117, 0.8723, 0.327], ["Hf", 0.5641, 0.3267, 0.5234], ["Hf", 0.9138, 0.1173, 0.3805], ["O", 0.2709, 0.4911, 0.3198], ["O", 0.2358, 0.5753, 0.4208], ["O", 0.1878, 0.6994, 0.8887], ["O", 0.212, 0.9572, 0.785], ["O", 0.3882, 0.1481, 0.71], ["O", 0.5901, 0.9455, 0.5844], ["O", 0.5296, 0.4344, 0.5798], ["O", 0.4495, 0.344, 0.7925], ["O", 0.1004, 0.2951, 0.4745], ["Hf", 0.3056, 0.3592, 0.7513], ["Hf", 0.8369, 0.9054, 0.7755], ["O", 0.8162, 0.9634, 0.5223], ["O", 0.5844, 0.8251, 0.4753], ["Hf", 0.1077, 0.7225, 0.612], ["O", 0.1344, 0.1239, 0.5278], ["O", 0.3376, 0.3407, 0.6678], ["O", 0.8326, 0.7311, 0.7887], ["O", 0.4356, 0.9091, 0.7934], ["O", 0.7471, 0.3967, 0.5577], ["Hf", 0.2484, 0.032, 0.5561], ["Hf", 0.9891, 0.2223, 0.7435], ["O", 0.684, 0.3124, 0.6623], ["O", 0.8449, 0.2356, 0.251], ["Hf", 0.4216, 0.5473, 0.375], ["Hf", 0.9239, 0.6839, 0.7255], ["Hf", 0.8643, 0.362, 0.6113], ["O", 0.9713, 0.3319, 0.3754], ["Tb", 0.6154, 0.5582, 0.7739], ["O", 0.1086, 0.1411, 0.386], ["O", 0.9592, 0.5262, 0.6779], ["Hf", 0.6474, 0.6304, 0.6143], ["O", 0.157, 0.3284, 0.8112], ["O", 0.2109, 0.9675, 0.4694], ["Hf", 0.017, 0.7131, 0.2956], ["O", 0.6408, 0.7901, 0.7895], ["O", 0.9317, 0.0835, 0.8192], ["O", 0.4684, 0.6359, 0.6112], ["O", 0.5503, 0.9533, 0.2687], ["O", 0.083, 0.6819, 0.4862], ["O", 0.8142, 0.0309, 0.7242], ["O", 0.4247, 0.562, 0.7522], ["O", 0.3116, 0.6607, 0.5315], ["Hf", 0.8692, 0.5801, 0.5087], ["Hf", 0.7061, 0.5405, 0.3815], ["Hf", 0.092, 0.7987, 0.425], ["Hf", 0.106, 0.0509, 0.31], ["O", 0.3787, 0.1922, 0.4936], ["O", 0.1128, 0.8124, 0.6833], ["O", 0.5144, 0.8553, 0.682], ["O", 0.2443, 0.7867, 0.2764], ["O", 0.678, 0.4633, 0.464], ["O", 0.9537, 0.0861, 0.301], ["Hf", 0.3858, 0.7599, 0.4569], ["O", 0.9015, 0.4441, 0.4623], ["O", 0.772, 0.4995, 0.7568], ["O", 0.6237, 0.6527, 0.4085], ["Hf", 0.9458, 0.8929, 0.6221], ["O", 0.7361, 0.1227, 0.3622], ["O", 0.4786, 0.0704, 0.3493], ["Hf", 0.4064, 0.0623, 0.4336], ["Hf", 0.4711, 0.7725, 0.7561], ["Hf", 0.7542, 0.0245, 0.641], ["O", 0.7933, 0.1706, 0.5726], ["O", 0.863, 0.2407, 0.68], ["O", 0.7414, 0.8375, 0.6345], ["Hf", 0.9746, 0.1644, 0.5348], ["Hf", 0.6596, 0.0231, 0.5075], ["Hf", 0.234, 0.2291, 0.4515], ["O", 0.8313, 0.6304, 0.3178], ["O", 0.2908, 0.8714, 0.589], ["O", 0.0255, 0.8809, 0.2507], ["O", 0.6495, 0.2062, 0.7877], ["O", 0.2722, 0.6615, 0.7783], ["Hf", 0.6648, 0.1461, 0.2876], ["O", 0.021, 0.5297, 0.2737], ["O", 0.044, 0.8339, 0.5655], ["O", 0.8815, 0.7066, 0.4386], ["O", 0.1337, 0.1607, 0.7381], ["O", 0.2845, 0.1757, 0.2793], ["O", 0.3065, 0.8576, 0.4038], ["O", 0.3633, 0.4217, 0.4376], ["O", 0.8528, 0.6866, 0.6434], ["O", 0.2303, 0.6386, 0.6504], ["Hf", 0.7777, 0.2857, 0.4172], ["O", 0.8351, 0.1577, 0.4634], ["O", 0.4415, 0.1734, 0.5896], ["O", 0.9886, 0.545, 0.5701], ["O", 0.5767, 0.2437, 0.2598], ["O", 0.9597, 0.8996, 0.7111], ["O", 0.944, 0.0756, 0.6173], ["Tb", 0.1046, 0.4921, 0.4974], ["Hf", 0.4971, 0.3058, 0.6541], ["O", 0.3342, 0.9902, 0.8756], ["O", 0.4558, 0.7511, 0.3719], ["Tb", 0.4421, 0.1247, 0.8003], ["O", 0.6021, 0.5142, 0.6837], ["O", 0.1591, 0.0391, 0.6284], ["Hf", 0.7515, 0.7982, 0.4672], ["O", 0.1492, 0.3939, 0.7035], ["O", 0.0709, 0.6533, 0.3665], ["Hf", 0.4139, 0.783, 0.6065], ["O", 0.7564, 0.6805, 0.5375], ["O", 0.0584, 0.6694, 0.7759], ["O", 0.4527, 0.9465, 0.4902], ["O", 0.6107, 0.1848, 0.4696], ["O", 0.964, 0.3777, 0.7724], ["O", 0.095, 0.8859, 0.3476], ["O", 0.849, 0.9357, 0.4098], ["O", 0.6817, 0.3482, 0.364], ["Tb", 0.2611, 0.4533, 0.6225], ["Hf", 0.7775, 0.3356, 0.7381], ["Hf", 0.1842, 0.0217, 0.7114], ["O", 0.0554, 0.3553, 0.578], ["Hf", 0.1131, 0.5478, 0.7292], ["O", 0.5211, 0.4553, 0.3364], ["Hf", 0.4611, 0.2566, 0.3184], ["H", 0.9013, 0.1963, 0.2601], ["H", 0.9532, 0.4442, 0.2573], ["H", 0.2678, 0.7914, 0.2369], ["H", 0.9683, 0.8742, 0.2194], ["H", 0.1574, 0.402, 0.8312], ["H", 0.1634, 0.7232, 0.9236], ["H", 0.01, 0.1256, 0.8433], ["H", 0.3815, 0.9801, 0.907]]}, "structure_after_r2scan": {"lattice_angstrom": [[11.424, 0.0, 0.0], [-5.712, 9.894, 0.0], [0.0, 0.0, 23.841]], "sites_fractional": [["W", 0.1694, 0.7049, 0.0709], ["Se", 0.8363, 0.3733, 0.0002], ["Se", 0.8348, 0.3733, 0.1404], ["W", 0.3358, 0.0406, 0.0699], ["Se", 0.0024, 0.7068, 0.0015], ["Se", 0.002, 0.705, 0.1404], ["W", 0.1696, 0.2069, 0.0698], ["Se", 0.8362, 0.8737, 0.0008], ["Se", 0.8353, 0.8737, 0.1403], ["W", 0.3362, 0.54, 0.0707], ["Se", 0.0024, 0.2073, 0.0001], ["Se", 0.0042, 0.2071, 0.1405], ["W", 0.5043, 0.8735, 0.0709], ["Se", 0.1694, 0.5389, 0.0007], ["Se", 0.1698, 0.539, 0.1412], ["W", 0.5024, 0.3731, 0.0698], ["Se", 0.1688, 0.0397, 0.9997], ["Se", 0.1711, 0.0424, 0.1401], ["W", 0.6688, 0.7058, 0.0706], ["Se", 0.3361, 0.3741, 0.9999], ["Se", 0.3361, 0.3728, 0.1404], ["W", 0.8365, 0.0414, 0.0705], ["Se", 0.5029, 0.7067, 0.0005], ["Se", 0.5028, 0.7063, 0.1411], ["W", 0.6688, 0.2068, 0.0701], ["Se", 0.3367, 0.872, 0.0015], ["Se", 0.3369, 0.8741, 0.1402], ["W", 0.8346, 0.5388, 0.0703], ["Se", 0.5024, 0.2065, 0.9995], ["Se", 0.5014, 0.2065, 0.1398], ["W", 0.0037, 0.8746, 0.0708], ["Se", 0.6691, 0.5402, 0.0], ["Se", 0.6682, 0.5386, 0.1406], ["W", 0.0027, 0.3734, 0.0708], ["Se", 0.6695, 0.04, 0.0003], ["Se", 0.6699, 0.0415, 0.1405], ["Hf", 0.1266, 0.5093, 0.3455], ["Hf", 0.2276, 0.7945, 0.8195], ["O", 0.3747, 0.1903, 0.3926], ["Hf", 0.4208, 0.8706, 0.3278], ["Hf", 0.5713, 0.3334, 0.5218], ["Hf", 0.943, 0.1342, 0.3886], ["O", 0.2801, 0.4909, 0.3194], ["O", 0.2469, 0.5739, 0.4194], ["O", 0.1709, 0.6908, 0.8897], ["O", 0.2064, 0.9398, 0.7781], ["O", 0.3814, 0.135, 0.7071], ["O", 0.5939, 0.9469, 0.5883], ["O", 0.5233, 0.4279, 0.5804], ["O", 0.4457, 0.33, 0.7906], ["O", 0.082, 0.2567, 0.4596], ["Hf", 0.3025, 0.3479, 0.7502], ["Hf", 0.8365, 0.8954, 0.7732], ["O", 0.8131, 0.9604, 0.5263], ["O", 0.586, 0.8285, 0.4766], ["Hf", 0.1116, 0.7074, 0.6103], ["O", 0.1452, 0.1227, 0.5271], ["O", 0.3329, 0.3282, 0.6671], ["O", 0.8342, 0.7233, 0.7889], ["O", 0.4294, 0.8952, 0.7978], ["O", 0.7487, 0.4088, 0.5613], ["Hf", 0.2644, 0.031, 0.5553], ["Hf", 0.9887, 0.2129, 0.7434], ["O", 0.6826, 0.3072, 0.6628], ["O", 0.8577, 0.2354, 0.248], ["Hf", 0.4232, 0.5454, 0.3777], ["Hf", 0.9188, 0.6725, 0.7247], ["Hf", 0.8558, 0.3576, 0.6124], ["O", 0.9854, 0.3489, 0.3805], ["Tb", 0.6123, 0.549, 0.776], ["O", 0.1217, 0.1206, 0.3856], ["O", 0.9554, 0.5141, 0.677], ["Hf", 0.6403, 0.6213, 0.616], ["O", 0.1522, 0.314, 0.8102], ["O", 0.2176, 0.9678, 0.4694], ["Hf", 0.0213, 0.7131, 0.2956], ["O", 0.6403, 0.7789, 0.7858], ["O", 0.9294, 0.0701, 0.8186], ["O", 0.4681, 0.6335, 0.6114], ["O", 0.5611, 0.9463, 0.2707], ["O", 0.0959, 0.6793, 0.4838], ["O", 0.8167, 0.0242, 0.7225], ["O", 0.4175, 0.5494, 0.754], ["O", 0.3114, 0.6554, 0.5315], ["Hf", 0.8804, 0.5917, 0.5126], ["Hf", 0.7089, 0.5424, 0.3833], ["Hf", 0.0976, 0.7985, 0.4247], ["Hf", 0.1131, 0.0504, 0.3073], ["O", 0.3881, 0.1899, 0.4945], ["O", 0.1031, 0.7951, 0.6795], ["O", 0.4907, 0.8362, 0.6853], ["O", 0.2508, 0.7805, 0.2781], ["O", 0.6806, 0.4757, 0.4669], ["O", 0.9747, 0.1059, 0.305], ["Hf", 0.3866, 0.7598, 0.4588], ["O", 0.8973, 0.4462, 0.4645], ["O", 0.7682, 0.4883, 0.7572], ["O", 0.6263, 0.6553, 0.4101], ["Hf", 0.9327, 0.8684, 0.6168], ["O", 0.7615, 0.1366, 0.3611], ["O", 0.4945, 0.0691, 0.3515], ["Hf", 0.4176, 0.0621, 0.4338], ["Hf", 0.4639, 0.7594, 0.7591], ["Hf", 0.7685, 0.0258, 0.6391], ["O", 0.8018, 0.1737, 0.573], ["O", 0.8625, 0.2339, 0.6791], ["O", 0.7376, 0.8304, 0.6361], ["Hf", 0.9826, 0.1559, 0.5326], ["Hf", 0.6617, 0.025, 0.5106], ["Hf", 0.2428, 0.2173, 0.4499], ["O", 0.8382, 0.6321, 0.3208], ["O", 0.2897, 0.8653, 0.5878], ["O", 0.0235, 0.8771, 0.2504], ["O", 0.644, 0.1919, 0.7855], ["O", 0.265, 0.6475, 0.7803], ["Hf", 0.6799, 0.1401, 0.2871], ["O", 0.0241, 0.53, 0.2727], ["O", 0.0141, 0.7838, 0.5618], ["O", 0.8897, 0.7131, 0.4417], ["O", 0.1296, 0.1482, 0.7352], ["O", 0.2977, 0.1733, 0.2811], ["O", 0.3144, 0.8587, 0.4045], ["O", 0.3616, 0.4141, 0.4397], ["O", 0.8361, 0.6689, 0.6457], ["O", 0.2277, 0.6272, 0.6497], ["Hf", 0.7842, 0.287, 0.4177], ["O", 0.8341, 0.1581, 0.4652], ["O", 0.4461, 0.1681, 0.5901], ["O", 0.9955, 0.529, 0.5686], ["O", 0.5922, 0.2404, 0.2621], ["O", 0.9545, 0.8862, 0.7077], ["O", 0.9515, 0.0665, 0.6157], ["Tb", 0.1017, 0.4809, 0.4914], ["Hf", 0.4948, 0.2983, 0.6547], ["O", 0.3122, 0.9804, 0.8725], ["O", 0.4627, 0.7515, 0.3736], ["Tb", 0.4335, 0.1113, 0.7978], ["O", 0.5924, 0.5034, 0.6857], ["O", 0.1491, 0.0081, 0.6221], ["Hf", 0.7523, 0.8001, 0.4681], ["O", 0.1468, 0.3837, 0.7024], ["O", 0.079, 0.6544, 0.3665], ["Hf", 0.4175, 0.7811, 0.6074], ["O", 0.7563, 0.6887, 0.5409], ["O", 0.0542, 0.6577, 0.7739], ["O", 0.4548, 0.9481, 0.4939], ["O", 0.6172, 0.1887, 0.4711], ["O", 0.962, 0.3681, 0.7723], ["O", 0.1032, 0.8843, 0.3463], ["O", 0.8593, 0.9467, 0.4155], ["O", 0.6842, 0.3519, 0.3682], ["Tb", 0.2632, 0.4475, 0.6202], ["Hf", 0.7758, 0.3255, 0.7389], ["Hf", 0.1763, 0.0077, 0.7067], ["O", 0.0783, 0.3457, 0.5676], ["Hf", 0.1109, 0.5373, 0.7286], ["O", 0.5257, 0.4548, 0.3389], ["Hf", 0.4762, 0.2582, 0.3193], ["H", 0.9167, 0.2005, 0.2605], ["H", 0.9571, 0.4437, 0.2564], ["H", 0.2721, 0.781, 0.2387], ["H", 0.9583, 0.8672, 0.2222], ["H", 0.1514, 0.3865, 0.8305], ["H", 0.1099, 0.6896, 0.9176], ["H", 0.0049, 0.1112, 0.8441], ["H", 0.3492, 0.9688, 0.907]]}, "definitions": "The barrier for holes is the channel's valence edge less the insulator's, and that for electrons is the insulator's conduction edge less the channel's. By our own rule, the glass's valence edge passes over one filled level for every 20 anions, which in oxides usually puts it 0.2 to 0.7 eV under the highest, and with nitrogen can put it further. Its conduction edge passes over up to as many empty levels that are spread over fewer than ten atoms.", "run_times": ["r²SCAN and HSE06 on the channel in our DFT code, 2 runs (3 to 12 atoms): 24 to 45 s each on 16 vCPUs (AMD EPYC, Intel Xeon).", "melt, quench and vibrations of the glass with PET-MAD, 6 runs (106 atoms): 984 to 2,112 s each on 4 vCPUs (AMD EPYC, Intel Xeon).", "r²SCAN relaxation of the glass in our DFT code, 6 runs (106 atoms): 110 to 734 s each on 16 vCPUs (AMD EPYC).", "levels of the glass in our DFT code, once with HSE06 and twice with dielectric-dependent PBE0, 6 runs (106 atoms): 487 to 1,004 s each on 16 vCPUs (AMD EPYC, Intel Xeon).", "melt and quench of the film with PET-MAD, 16 runs (130 atoms): 1,144 to 5,688 s each on 4 vCPUs (AMD EPYC, Intel Xeon).", "relaxation of the sheet on the film with PET-MAD and D3, 16 runs (166 atoms): 250 to 602 s each on 4 vCPUs (AMD EPYC, Intel Xeon).", "r²SCAN+rVV10 relaxation of the stack in our DFT code, 16 runs (166 atoms): 117 to 175 s each on 16 vCPUs (AMD EPYC, Intel Xeon)."]}